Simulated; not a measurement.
{"formula": "PbBiO2Cl", "space_group": "Cmcm", "property": "band gap under pressure", "method": {"name": "r²SCAN, from cells of slightly less and more volume with the shape and atoms relaxed, at 0 K", "program": "dft", "known_error": "In our tests of r²SCAN on nine mostly stiff crystals without moments, the gap's dE/d ln V was on average 1.0 eV from the measured one and its dE/dP 7 meV per GPa, though a soft crystal's error per GPa can be many times that."}, "notes": ["The slopes leave out spin–orbit coupling, which can change them.", "The remaining notes are on the crystal's structure and ground state.", "With spin–orbit coupling a gap in r²SCAN is usually too narrow, so it needn't be nearer the real one than the gap without."], "caution": "Some of these results are doubtful; see the notes after them.", "values": {"gap_slope_with_pressure_meV_per_GPa": null, "gap_slope_with_log_volume_eV": null, "least_direct_gap_slope_with_log_volume_eV": 2.48, "hydrostatic_bulk_modulus_GPa": 48.3}, "measured": ["Measured on PbBiO2Cl (tetragonal Sillen X, I4/mmm): bulk modulus 56 GPa (powder, 300 K, high-pressure synchrotron XRD)."], "structure": {"cell": {"a": 5.649, "b": 12.501, "c": 5.592}, "sites": [["Pb", "4c", 0, 0.1064, 0.25], ["Bi", "4c", 0, 0.4118, 0.25], ["O", "8e", 0.2634, 0, 0], ["Cl", "4c", 0, 0.7549, 0.25]], "relaxed_in": "r²SCAN", "starting_structure": "a measured one from the Crystallography Open Database"}, "ground_state": {"method": "r²SCAN", "program": "dft", "energy_above_hull_meV_per_atom": 0, "band_gap_eV": 2.57, "band_gap_with_spin_orbit_eV": 2.38, "magnetic_order": "none"}, "notes_on_the_results": {"notes": ["With 2% less and more volume (steps of 0.02 in ln V), and the shape and atoms relaxed, the pressure changes by +1.02 and −0.91 GPa, which is a bulk modulus of 48.3 GPa. Each 1% of volume changes a by 0.21%, b by 0.62% and c by 0.17%.", "The r²SCAN gap changes by −51 meV when squeezed and by +35 meV when stretched. Those make no single slope, as the top of the valence bands moves to another k-point when squeezed. The squeezed side alone gives a dE/d ln V of 2.55 eV and the stretched side 1.73, and neither counts as a result.", "The least direct gap changes by −50 meV when squeezed and by +49 meV when stretched, so its dE/d ln V is 2.48 eV and its dE/dP is −51.4 meV per GPa.", "The remaining notes are on the crystal's structure and ground state.", "Without spin–orbit coupling, a wide gap in r²SCAN of an oxide of Bi is typically within about 10% of the measured edge of absorption."]}, "run_times": {"this_property": ["r²SCAN relaxation in a fixed cell, 6 runs (10 atoms, 200 k-points): from 4 s (1 step) to 12 s (5 steps) on 16 vCPUs, summing to 45 s.", "r²SCAN single point with band energies, 3 runs (10 atoms, 48 k-points): from 13 s to 14 s (both of those: bands at 37 k-points) on 4 vCPUs (Intel Xeon), summing to 41 s.", "Together these used 15 vCPU-minutes."]}}